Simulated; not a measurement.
{"series": "the step H in the O vacancy + H on a nearby anion → the vacancy + H₂, in a cell of charge +2, at the O vacancy of amorphous In₃GaZn₂O₈ in a stack of amorphous HfO₂ on amorphous In₃GaZn₂O₈, by its depth at interface 2, amorphous In₃GaZn₂O₈ over amorphous HfO₂", "what_changes": "its depth, and with it the local bonds and strain, which differ from site to site", "about": "These values are gathered from the members' own records, and the series may have further members that aren't given here. A pair of members is compared in the methods that have both. The methods disagree on it if two put it in opposite orders, each by more than any stated margin, and it's otherwise too close to tell if one is within that margin. Signs are counted likewise. A percentage is null where the mean size is within the margin. Agreement between methods doesn't show that they're right.", "quantities": [{"quantity": "the barrier from the start, in eV", "methods_and_checks": ["Plane-wave PAW DFT, with waves that fade out about a cutoff of 510 eV and end at 561, the one k-point (¼, ¼, ¼) and 0.01 eV of Gaussian smearing. A learned potential proposed each route, and r²SCAN and HSE06 each relaxed its ends and its elastic band, unless a member's note says otherwise. The other hybrids are single points on HSE06's path, and the other functionals on r²SCAN's. Each member has its own lowest route, so the partner atoms can differ, as well as what the series changes. A route has a start and an end. Each is this route's own local minimum, with the reactants or the products side by side, and their lowest form can lie well under it. Against 10 measured activation energies of H₂'s reaction with dangling bonds and of the H's loss, with zero-point terms, HSE06 was 0.35 eV off on average (16% of their size). That missed our marks, but beat predicting no change between like cases. The others' mean misses were: HISS 0.36 eV (17%), r²SCAN 0.39 eV (18%). At the Si and Ge of a channel, its barriers counted from H₂ in the gas were on average 0.33 eV too low (21%), and its energies to free an H atom 0.48 eV too high (18%). Some of the measured barriers count from H₂ dissolved in the oxide, which could move that first error by 0.1 eV (6%) either way. Those are all in Si, SiGe, SiC or SiO₂, and no other material's, passivant's or step's energy was checked."], "members": [{"member": "at a depth of 0.5 Å (O238, which was bonded to two Hf, one In and one Zn)", "note": "The two paths differ in whether In27–O240 changes, so some of the functionals' spread may come from that.", "HSE06": 1.24, "HISS": 1.3, "r²SCAN": 1.18}, {"member": "at a depth of 2.0 Å (O133, which was bonded to two Ga, one In and one Zn)", "note": "An H lies between its bonds at only one of HSE06's and r²SCAN's tops. So r²SCAN's zero-point terms may not suit the hybrids' barriers, and neither the hybrids' rates nor an isotope ratio is given.", "HSE06": 1.32, "HISS": 1.36, "r²SCAN": 1.3}, {"member": "at a depth of 2.8 Å (O102, which was bonded to three In and one Zn)", "note": "In HSE06 O220 has left its own site at the end, and lies 0.9 Å from the vacancy's. So the vacancy has moved, and the energies that use the end include that move. In r²SCAN another route's start, with the reactants placed otherwise, lies 0.09 eV under this one's, so the barrier from there is that much higher.", "HSE06": 0.65, "HISS": 0.71, "r²SCAN": 0.54}, {"member": "at a depth of 6.3 Å (O122, which was bonded to two Ga and one In)", "note": "In HSE06 the program warned that an end may lie above its minimum, which would make the barrier from it too low. In HSE06 the end lies under 0.03 eV below the top, and so is hardly a minimum. In r²SCAN another route's end, with the products placed otherwise, lies 0.35 eV under this one's, so the barrier from there is that much higher. The two paths differ in whether In34–O209, In29–O209 and Zn48–O65 change, so some of the functionals' spread may come from that.", "HSE06": 1.5, "HISS": 1.47, "r²SCAN": 1.43}], "agreement": {"margin": 0.05, "all methods": {"on_each_member's_sign": {"agree": 4, "disagree": 0}, "on_each_pair's_order": {"agree": 6, "disagree": 0}}, "HISS against HSE06": {"on_each_member's_sign": {"agree": 4, "disagree": 0}, "on_each_pair's_order": {"agree": 6, "disagree": 0}, "mean_difference": 0.0325, "mean_absolute_difference_as_percent_of_the_mean_size": 4.0, "mean_absolute_difference_in_changes_between_members_as_percent_of_their_mean_size": 11.0}, "r²SCAN against HSE06": {"on_each_member's_sign": {"agree": 4, "disagree": 0}, "on_each_pair's_order": {"agree": 6, "disagree": 0}, "mean_difference": -0.065, "mean_absolute_difference_as_percent_of_the_mean_size": 5.5, "mean_absolute_difference_in_changes_between_members_as_percent_of_their_mean_size": 10.6}}}, {"quantity": "the reverse barrier, in eV", "methods_and_checks": ["Plane-wave PAW DFT, with waves that fade out about a cutoff of 510 eV and end at 561, the one k-point (¼, ¼, ¼) and 0.01 eV of Gaussian smearing. A learned potential proposed each route, and r²SCAN and HSE06 each relaxed its ends and its elastic band, unless a member's note says otherwise. The other hybrids are single points on HSE06's path, and the other functionals on r²SCAN's. Each member has its own lowest route, so the partner atoms can differ, as well as what the series changes. A route has a start and an end. Each is this route's own local minimum, with the reactants or the products side by side, and their lowest form can lie well under it. Against 10 measured activation energies of H₂'s reaction with dangling bonds and of the H's loss, with zero-point terms, HSE06 was 0.35 eV off on average (16% of their size). That missed our marks, but beat predicting no change between like cases. The others' mean misses were: HISS 0.36 eV (17%), r²SCAN 0.39 eV (18%). At the Si and Ge of a channel, its barriers counted from H₂ in the gas were on average 0.33 eV too low (21%), and its energies to free an H atom 0.48 eV too high (18%). Some of the measured barriers count from H₂ dissolved in the oxide, which could move that first error by 0.1 eV (6%) either way. Those are all in Si, SiGe, SiC or SiO₂, and no other material's, passivant's or step's energy was checked."], "members": [{"member": "at a depth of 0.5 Å (O238, which was bonded to two Hf, one In and one Zn)", "note": "The two paths differ in whether In27–O240 changes, so some of the functionals' spread may come from that.", "HSE06": 0.03, "HISS": 0.06, "r²SCAN": 0.05}, {"member": "at a depth of 2.0 Å (O133, which was bonded to two Ga, one In and one Zn)", "note": "An H lies between its bonds at only one of HSE06's and r²SCAN's tops. So r²SCAN's zero-point terms may not suit the hybrids' barriers, and neither the hybrids' rates nor an isotope ratio is given.", "HSE06": 0.15, "HISS": 0.29, "r²SCAN": 0.1}, {"member": "at a depth of 2.8 Å (O102, which was bonded to three In and one Zn)", "note": "In HSE06 O220 has left its own site at the end, and lies 0.9 Å from the vacancy's. So the vacancy has moved, and the energies that use the end include that move. In r²SCAN another route's start, with the reactants placed otherwise, lies 0.09 eV under this one's, so the barrier from there is that much higher.", "HSE06": 0.09, "HISS": 0.16, "r²SCAN": 0.07}, {"member": "at a depth of 6.3 Å (O122, which was bonded to two Ga and one In)", "note": "In HSE06 the program warned that an end may lie above its minimum, which would make the barrier from it too low. In HSE06 the end lies under 0.03 eV below the top, and so is hardly a minimum. In r²SCAN another route's end, with the products placed otherwise, lies 0.35 eV under this one's, so the barrier from there is that much higher. The two paths differ in whether In34–O209, In29–O209 and Zn48–O65 change, so some of the functionals' spread may come from that.", "HSE06": 0.02, "HISS": 0.02, "r²SCAN": 0.03}], "agreement": {"margin": 0.05, "all methods": {"on_each_member's_sign": {"agree": 2, "disagree": 0, "too_close_to_tell": 2}, "on_each_pair's_order": {"agree": 1, "disagree": 0, "too_close_to_tell": 5}}, "HISS against HSE06": {"on_each_member's_sign": {"agree": 2, "disagree": 0, "too_close_to_tell": 2}, "on_each_pair's_order": {"agree": 5, "disagree": 0, "too_close_to_tell": 1}, "mean_difference": 0.06, "mean_absolute_difference_as_percent_of_the_mean_size": 82.8, "mean_absolute_difference_in_changes_between_members_as_percent_of_their_mean_size": 102.2}, "r²SCAN against HSE06": {"on_each_member's_sign": {"agree": 2, "disagree": 0, "too_close_to_tell": 2}, "on_each_pair's_order": {"agree": 1, "disagree": 0, "too_close_to_tell": 5}, "mean_difference": -0.01, "mean_absolute_difference_as_percent_of_the_mean_size": 34.5, "mean_absolute_difference_in_changes_between_members_as_percent_of_their_mean_size": 53.3}}}, {"quantity": "the reaction energy, in eV", "methods_and_checks": ["Plane-wave PAW DFT, with waves that fade out about a cutoff of 510 eV and end at 561, the one k-point (¼, ¼, ¼) and 0.01 eV of Gaussian smearing. A learned potential proposed each route, and r²SCAN and HSE06 each relaxed its ends and its elastic band, unless a member's note says otherwise. The other hybrids are single points on HSE06's path, and the other functionals on r²SCAN's. Each member has its own lowest route, so the partner atoms can differ, as well as what the series changes. A route has a start and an end. Each is this route's own local minimum, with the reactants or the products side by side, and their lowest form can lie well under it. Against 10 measured activation energies of H₂'s reaction with dangling bonds and of the H's loss, with zero-point terms, HSE06 was 0.35 eV off on average (16% of their size). That missed our marks, but beat predicting no change between like cases. The others' mean misses were: HISS 0.36 eV (17%), r²SCAN 0.39 eV (18%). At the Si and Ge of a channel, its barriers counted from H₂ in the gas were on average 0.33 eV too low (21%), and its energies to free an H atom 0.48 eV too high (18%). Some of the measured barriers count from H₂ dissolved in the oxide, which could move that first error by 0.1 eV (6%) either way. Those are all in Si, SiGe, SiC or SiO₂, and no other material's, passivant's or step's energy was checked."], "members": [{"member": "at a depth of 0.5 Å (O238, which was bonded to two Hf, one In and one Zn)", "note": "The two paths differ in whether In27–O240 changes, so some of the functionals' spread may come from that.", "HSE06": 1.21, "HISS": 1.24, "r²SCAN": 1.13}, {"member": "at a depth of 2.0 Å (O133, which was bonded to two Ga, one In and one Zn)", "note": "An H lies between its bonds at only one of HSE06's and r²SCAN's tops. So r²SCAN's zero-point terms may not suit the hybrids' barriers, and neither the hybrids' rates nor an isotope ratio is given.", "HSE06": 1.17, "HISS": 1.07, "r²SCAN": 1.2}, {"member": "at a depth of 2.8 Å (O102, which was bonded to three In and one Zn)", "note": "In HSE06 O220 has left its own site at the end, and lies 0.9 Å from the vacancy's. So the vacancy has moved, and the energies that use the end include that move. In r²SCAN another route's start, with the reactants placed otherwise, lies 0.09 eV under this one's, so the barrier from there is that much higher.", "HSE06": 0.57, "HISS": 0.56, "r²SCAN": 0.47}, {"member": "at a depth of 6.3 Å (O122, which was bonded to two Ga and one In)", "note": "In HSE06 the program warned that an end may lie above its minimum, which would make the barrier from it too low. In HSE06 the end lies under 0.03 eV below the top, and so is hardly a minimum. In r²SCAN another route's end, with the products placed otherwise, lies 0.35 eV under this one's, so the barrier from there is that much higher. The two paths differ in whether In34–O209, In29–O209 and Zn48–O65 change, so some of the functionals' spread may come from that.", "HSE06": 1.48, "HISS": 1.45, "r²SCAN": 1.39}], "agreement": {"margin": 0.05, "all methods": {"on_each_member's_sign": {"agree": 4, "disagree": 0}, "on_each_pair's_order": {"agree": 5, "disagree": 1}}, "HISS against HSE06": {"on_each_member's_sign": {"agree": 4, "disagree": 0}, "on_each_pair's_order": {"agree": 5, "disagree": 0, "too_close_to_tell": 1}, "mean_difference": -0.0275, "mean_absolute_difference_as_percent_of_the_mean_size": 3.8, "mean_absolute_difference_in_changes_between_members_as_percent_of_their_mean_size": 14.8}, "r²SCAN against HSE06": {"on_each_member's_sign": {"agree": 4, "disagree": 0}, "on_each_pair's_order": {"agree": 5, "disagree": 0, "too_close_to_tell": 1}, "mean_difference": -0.06, "mean_absolute_difference_as_percent_of_the_mean_size": 6.8, "mean_absolute_difference_in_changes_between_members_as_percent_of_their_mean_size": 14.4}}}]}